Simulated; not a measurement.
{"formula": "Nb2NiSi2", "space_group": "Immm", "property": "plasma frequency and Fermi velocity", "method": {"name": "r²SCAN", "program": "The DFT code and BoltzTraP2 26.3.1", "known_error": "In our tests on 28 metals, its plasma frequencies missed the measured ones by 13% in the median and were mostly too high, most of all in the magnets Fe and FeSn, at 1.7 and 2.6 times the measured."}, "notes": ["BoltzTraP2 interpolated the bands from 3263 irreducible k-points. The sums over the Fermi surface are at 300 K, without spin–orbit coupling. The plasma frequency is Drude's, unscreened. All electrons are taken to have one mean free path λ, which isn't calculated. Correlations that make electrons heavier are left out."], "values": {"plasma_frequency_eV": 2.6, "rms_fermi_velocity_1e5_m_per_s": 3.89, "resistivity_times_mean_free_path_1e-16_ohm_m2": 29.8, "lowest_plasma_frequency_eV": 2.29, "highest_plasma_frequency_eV": 3.09, "resistivity_times_mean_free_path_along_best_axis_1e-16_ohm_m2": 21.0, "resistivity_times_mean_free_path_along_worst_axis_1e-16_ohm_m2": 39.8}, "structure": {"cell": {"a": 3.626, "b": 5.039, "c": 7.734}, "sites": [["Nb", "4i", 0, 0, 0.2998], ["Ni", "2b", 0, 0.5, 0.5], ["Si", "4g", 0, 0.2641, 0]], "relaxed_in": "r²SCAN", "starting_structure": "a calculated one from the Alexandria database"}, "ground_state": {"method": "r²SCAN", "program": "dft", "energy_above_hull_meV_per_atom": 0, "magnetic_order": "none"}, "notes_on_the_results": {"notes": ["The plasma frequency is 3.09 eV along b, 2.34 along c and 2.29 along a, with a root mean square of 2.60. On their own k-mesh, these sums have 0.24 states per eV and atom at the Fermi level.", "The resistivity times λ is 21.0 × 10⁻¹⁶ Ω m² along b, 35.6 along c and 39.8 along a, with a harmonic mean of 29.8."]}, "run_times": {"this_property": ["r²SCAN single point with band energies, 5 runs (5 atoms, 648 k-points): from 11 s (bands at 188 k-points) to 19 s (bands at 497 k-points) on 4 vCPUs (AMD EPYC), summing to 71 s.", "r²SCAN single point with band energies, 3 runs (5 atoms, 648 k-points): from 9 s (bands at 1,151 k-points) to 12 s (bands at 1,631 k-points) on 16 vCPUs (AMD EPYC), summing to 32 s.", "BoltzTraP2, band interpolation and Boltzmann transport, 3 runs (5 atoms, 4 bands): from 4 s (188 irreducible k-points) to 9 s (1,151 irreducible k-points) on 4 vCPUs (Intel Xeon), summing to 18 s.", "BoltzTraP2, band interpolation and Boltzmann transport (5 atoms, 4 bands, 3,263 irreducible k-points): 36 s on 32 vCPUs (Intel Xeon).", "Together these used 34 vCPU-minutes."]}}